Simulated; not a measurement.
{"formula": "BaSrMgF6", "space_group": "P-31c", "property": "relaxed structure and formation energy", "method": {"name": "r²SCAN", "program": "dft", "known_error": "On oxides and halides in our tests, it missed measured formation enthalpies by 0.07 eV per atom and volumes by 1% on average. Its competing phases and elements may have used any of our builds. Put on one zero, their energies agreed within 0.13 meV per atom in nine of ten, but about one magnetic run in fifty ended in another state."}, "notes": ["A learned potential took the relaxation's first steps, and DFT finished it. No distortion of lower symmetry was looked for, except any that an order of spins or orbitals brings, so the crystal may be unstable against one.", "The hull is built from a list of measured and predicted phases of these elements, in the same method. Most of those were relaxed by a learned potential and then loosely by DFT, which in a few left the potential's cell as it was.", "The formation energy is relative to bcc Ba, fcc Sr (ferromagnetic in r²SCAN, unlike the real metal; the moments lower that metal by about 8 meV per Sr atom), hcp Mg and F₂ molecules.", "Our list of phases has no other structure of this formula, so none was compared.", "The gap of a halide in r²SCAN is typically 25 to 35% too narrow, by our tests."], "structure": {"cell": {"a": 5.895, "c": 10.508}, "sites": [["Ba", "2b", 0, 0, 0], ["Sr", "2c", "1/3", "2/3", 0.25], ["Mg", "2d", "2/3", "1/3", 0.25], ["F", "12i", 0.0504, 0.3857, 0.6436]], "relaxed_in": "r²SCAN", "before_relaxation": {"source": "a calculated one from the Alexandria database", "space_group": "P-31c", "cell": {"a": 5.962, "c": 10.665}, "sites": [["Ba", "2b", 0, 0, 0], ["Sr", "2c", "1/3", "2/3", 0.25], ["Mg", "2d", "2/3", "1/3", 0.25], ["F", "12i", 0.0488, 0.3845, 0.6437]]}}, "values": {"formation_energy_eV_per_atom": -3.982, "energy_above_hull_meV_per_atom": 112, "cohesive_energy_eV_per_atom": 5.18, "band_gap_eV": 7.17, "gap_is_direct": true, "least_direct_gap_eV": 7.17, "density_g_per_cm3": 3.81, "volume_Å3_per_atom": 17.57, "magnetic_order": "none", "dimensions_of_bonding": 3, "is_polar": false, "nearest_neighbours_Å": {"Mg–F": 2.0, "Sr–F": 2.4, "Ba–F": 2.62}, "neighbours": {"Ba": "6 F at 2.62 Å [BaF₆ octahedron]", "Sr": "6 F at 2.40 Å [SrF₆ octahedron, angles 71 to 100°]", "Mg": "6 F at 2.00 Å [MgF₆ octahedron]", "F": "1 Mg at 2.00 Å, 1 Sr at 2.40 Å and 1 Ba at 2.62 Å"}, "shortest_distances_of_other_pairs_Å": {"Sr–Mg": 3.4}, "lowest_mixture_of_other_formulas": [{"formula": "Ba2Mg3F10", "space_group": "C2/m", "share_of_atoms": 0.556, "formation_energy_eV_per_atom": -3.988, "structure_is_from": "the Materials Project"}, {"formula": "SrF2", "space_group": "Fm-3m", "share_of_atoms": 0.333, "formation_energy_eV_per_atom": -4.24, "structure_is_from": "the Materials Project"}, {"formula": "BaF2", "space_group": "Fm-3m", "share_of_atoms": 0.111, "formation_energy_eV_per_atom": -4.183, "structure_is_from": "the Materials Project"}], "energy_above_that_mixture_meV_per_atom": 112}, "notes_on_the_results": {"notes": ["Through its 6 F, Ba shares corners with 6 Sr and 6 Mg. Through its 6 F, Sr shares edges with 3 Mg, and corners with 6 Ba. Through its 6 F, Mg shares edges with 3 Sr, and corners with 6 Ba.", "No moments survive from a start with parallel spins.", "The band gap is direct, at Γ."]}, "run_times": {"relaxation_and_ground_state": ["The learned potential PET-MAD, first guess at the structure, which DFT may not use (18 atoms): 20 s on 4 vCPUs (AMD EPYC).", "r²SCAN single point, 2 runs (18 atoms): 15 s (48 k-points, spin-polarised) and 18 s (150 k-points) on 4 vCPUs (AMD EPYC).", "r²SCAN relaxation (18 atoms, 48 k-points, 5 steps): 8 s on 16 vCPUs (AMD EPYC).", "r²SCAN single point with band energies (18 atoms, 48 k-points, bands at 38 k-points): 8 s on 16 vCPUs (AMD EPYC).", "r²SCAN single point with band energies (18 atoms, 48 k-points, bands at 3 k-points): 9 s on 4 vCPUs (AMD EPYC).", "Together these used 8.4 vCPU-minutes."]}}